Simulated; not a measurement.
{"formula": "Ni3Ti2Te3O16", "space_group": "Cm", "property": "electric field gradients and quadrupole couplings", "method": {"name": "r²SCAN+U (U = 2.4 eV on Ni and 1.4 eV on Ti)", "program": "our DFT code", "known_error": "In our tests on 74 crystals, none a known magnet or with a U, 83 quadrupole couplings lay typically 10% from the measured ones, but small ones can be far off, and in four salts with nearly degenerate d orbitals Fe's Mössbauer splittings were mostly 1.6 to 3 times too large."}, "notes": ["The gradients are for atoms at rest. Vzz is the tensor's principal value of largest size. A coupling is the size of eQVzz/h, for the isotope's tabulated quadrupole moment Q (Stone, IAEA, INDC(NDS)-0833, 2021). A site's number counts its element's sites in the structure's order.", "Spin–orbit coupling is left out, which can move the gradients at and beside Te. In our tests it moved some heavy elements' by next to nothing, and Bi's in Bi₂Se₃ by over half.", "The gradients are those of the magnetic state, whose order, uneven filling of the orbitals or slight distortion can give a site a gradient or an asymmetry that the structure's symmetry forbids. Where it makes a site's atoms differ, the largest is given. An NQR line leaves out the hyperfine field of that order, which would split it.", "The remaining notes are on the crystal's structure and ground state.", "In our tests on oxides of divalent Mn or Ni, the gap in r²SCAN with a U was mostly too narrow, by up to 1.8 eV.", "r²SCAN+U can choose the wrong magnetic order, or give one to a crystal that really has none."], "caution": "Some of these results are doubtful; see the notes after them.", "values": {"sites": {"Ni1": {"Vzz_1e21_V_per_m2": 4.24, "asymmetry": 0.09, "isotope": "61Ni", "quadrupole_coupling_size_MHz": 16.6, "highest_NQR_line_MHz": 8.31}, "Ni2": {"Vzz_1e21_V_per_m2": -4.22, "asymmetry": 0.98, "isotope": "61Ni", "quadrupole_coupling_size_MHz": 16.5, "highest_NQR_line_MHz": 9.5}, "Ti1": {"Vzz_1e21_V_per_m2": -2.64, "asymmetry": 0.06, "Vzz_axis": "at 74° to its shortest bond (to O)", "isotope": "49Ti", "quadrupole_coupling_size_MHz": 15.7, "highest_NQR_line_MHz": 3.37}, "Ti2": {"Vzz_1e21_V_per_m2": 2.92, "asymmetry": 0.28, "Vzz_axis": "at 79° to its shortest bond (to O)", "isotope": "49Ti", "quadrupole_coupling_size_MHz": 17.5, "highest_NQR_line_MHz": 3.71}, "Te1": {"Vzz_1e21_V_per_m2": -18.1, "asymmetry": 0.05}, "Te2": {"Vzz_1e21_V_per_m2": -20.5, "asymmetry": 0.74}, "O1": {"Vzz_1e21_V_per_m2": -2.05, "asymmetry": 0.03, "isotope": "17O", "quadrupole_coupling_size_MHz": 1.27, "highest_NQR_line_MHz": 0.381}, "O2": {"Vzz_1e21_V_per_m2": 10.1, "asymmetry": 0.98, "isotope": "17O", "quadrupole_coupling_size_MHz": 6.23, "highest_NQR_line_MHz": 1.65}, "O3": {"Vzz_1e21_V_per_m2": 12.5, "asymmetry": 0.23, "isotope": "17O", "quadrupole_coupling_size_MHz": 7.74, "highest_NQR_line_MHz": 2.3}, "O4": {"Vzz_1e21_V_per_m2": -13.9, "asymmetry": 0.78, "isotope": "17O", "quadrupole_coupling_size_MHz": 8.63, "highest_NQR_line_MHz": 2.37}, "O5": {"Vzz_1e21_V_per_m2": 11.9, "asymmetry": 0.34, "isotope": "17O", "quadrupole_coupling_size_MHz": 7.4, "highest_NQR_line_MHz": 2.17}, "O6": {"Vzz_1e21_V_per_m2": -1.79, "asymmetry": 0.66, "isotope": "17O", "quadrupole_coupling_size_MHz": 1.11, "highest_NQR_line_MHz": 0.31}, "O7": {"Vzz_1e21_V_per_m2": -11.9, "asymmetry": 0.76, "isotope": "17O", "quadrupole_coupling_size_MHz": 7.37, "highest_NQR_line_MHz": 2.03}, "O8": {"Vzz_1e21_V_per_m2": -10.3, "asymmetry": 0.9, "isotope": "17O", "quadrupole_coupling_size_MHz": 6.4, "highest_NQR_line_MHz": 1.72}, "O9": {"Vzz_1e21_V_per_m2": 13.1, "asymmetry": 0.63, "isotope": "17O", "quadrupole_coupling_size_MHz": 8.11, "highest_NQR_line_MHz": 2.28}, "O10": {"Vzz_1e21_V_per_m2": 9.24, "asymmetry": 0.66, "isotope": "17O", "quadrupole_coupling_size_MHz": 5.72, "highest_NQR_line_MHz": 1.6}, "O11": {"Vzz_1e21_V_per_m2": 13.1, "asymmetry": 0.41, "isotope": "17O", "quadrupole_coupling_size_MHz": 8.12, "highest_NQR_line_MHz": 2.36}, "O12": {"Vzz_1e21_V_per_m2": 7.93, "asymmetry": 0.28, "isotope": "17O", "quadrupole_coupling_size_MHz": 4.91, "highest_NQR_line_MHz": 1.45}}}, "structure": {"cell": {"a": 10.481, "b": 5.988, "c": 9.229, "beta": 91.16}, "sites": [["Ni", "2a", 0, 0, 0], ["Ni", "4b", 0.0999, 0.2491, 0.4947], ["Ti", "2a", 0.5409, 0, 0.7505], ["Ti", "2a", 0.8595, 0, 0.3032], ["Te", "2a", 0.3516, 0, 0.5043], ["Te", "4b", 0.2515, 0.2508, 0.0075], ["O", "2a", 0.0107, 0, 0.378], ["O", "2a", 0.1744, 0, 0.1156], ["O", "2a", 0.1936, 0, 0.5981], ["O", "2a", 0.327, 0, 0.9001], ["O", "2a", 0.5023, 0, 0.3935], ["O", "2a", 0.6657, 0, 0.6345], ["O", "2a", 0.6854, 0, 0.1275], ["O", "2a", 0.8232, 0, 0.8901], ["O", "4b", 0.0978, 0.2525, 0.8973], ["O", "4b", 0.277, 0.25, 0.3899], ["O", "4b", 0.3996, 0.2776, 0.1243], ["O", "4b", 0.4394, 0.2105, 0.6364]], "relaxed_in": "r²SCAN+U (U = 2.4 eV on Ni and 1.4 eV on Ti)", "starting_structure": "a calculated one from the Alexandria database"}, "ground_state": {"method": "r²SCAN+U", "program": "our DFT code", "energy_above_hull_meV_per_atom": 141, "magnetic_order": "antiferromagnetic"}, "notes_on_the_results": {"notes": ["The gradient at Ni1 and Ni2 is less sure than the known error says. In our repeats of gradients over 0.3 × 10²¹ V/m² that passed our other checks, our DFT code's and VASP's sizes differed by over a quarter at 17 of 48 sites of Ni and 12 of 44 of Ir, against 4% of all others.", "Where the asymmetry is near 1, Vzz's sign and axis say little."]}, "run_times": {"this_property": ["Our DFT code, r²SCAN+U single point with electric field gradients (48 atoms, 64 k-points, spin-polarised): 4.8 min on 16 vCPUs (AMD EPYC)."]}}